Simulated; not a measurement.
{"formula": "LiMn2(PO4)3", "space_group": "P-1", "property": "relaxed structure and formation energy", "method": {"name": "r²SCAN+U (U = 1.7 eV on Mn)", "program": "dft", "known_error": "On oxides and halides with a U in our tests, it missed measured formation enthalpies by 0.03 eV per atom and volumes by 1% on average. Its competing phases and elements may have used any of our builds. Put on one zero, their energies agreed within 0.13 meV per atom in nine of ten, but about one magnetic run in fifty ended in another state."}, "notes": ["A learned potential took the relaxation's first steps, and DFT finished it. No distortion of lower symmetry was looked for, except any that an order of spins or orbitals brings, so the crystal may be unstable against one.", "The hull is built from a list of measured and predicted phases of these elements, in the same method. Most of those were relaxed by a learned potential and then loosely by DFT, which in a few left the potential's cell as it was.", "The energies of the metals with a U, and of O₂, F₂ and Cl₂, each have a shift that is fitted to measured formation enthalpies.", "A label such as Mn1 counts that element's sites, in the structure's order.", "The formation energy is relative to bcc Li, Mn's fitted energy, black P (measured enthalpies usually start from red P or else from white P, which lies higher) and O₂'s fitted energy.", "The relaxed crystal is itself among the listed phases, one from the Materials Project.", "In our tests on oxides, the gap in r²SCAN with a U missed measured ones by 0.5 eV on average, and was about as often too wide as too narrow.", "r²SCAN+U can choose the wrong magnetic order, or give one to a crystal that really has none."], "values": {"formation_energy_eV_per_atom": -2.258, "energy_above_hull_meV_per_atom": 14, "band_gap_eV": 2.0, "gap_is_direct": false, "least_direct_gap_eV": 2.01, "density_g_per_cm3": 3.26, "volume_Å3_per_atom": 11.37, "magnetic_order": "antiferromagnetic", "kind_of_order_is_decided_in_this_method": true, "net_moment_μB_per_formula_unit": 0.0, "dimensions_of_bonding": 3, "is_polar": false, "nearest_neighbours_Å": {"P–O": 1.52, "Mn–O": 1.84, "Li–O": 1.9}, "neighbours": {"Li": "5 O (4 at 1.90 to 2.12 and 1 at 2.38 Å)", "Mn1 and Mn2": "6 O at 1.84 to 1.96 Å [MnO₆ octahedron, angles 84 to 98°]", "P1, P2 and P3": "4 O at 1.52 to 1.57 Å", "O1, O5, O6, O7, O8, O9 and O10": "1 P at 1.52 to 1.54 Å and 1 Mn at 1.84 to 1.89 Å (P–O–Mn 135 to 155°)", "O2": "1 P at 1.54 Å, 1 Mn at 1.90 Å (P–O–Mn 139°) and 1 Li at 2.38 Å", "O3, O4, O11 and O12": "1 P at 1.54 to 1.57 Å, 1 Li at 1.90 to 2.12 Å and 1 Mn at 1.89 to 1.96 Å"}, "shortest_distances_of_other_pairs_Å": {"Li–Mn": 2.92}, "lowest_mixture_of_other_formulas": [{"formula": "LiMnP2O7", "space_group": "P2_1", "share_of_atoms": 0.611, "formation_energy_eV_per_atom": -2.442, "structure_is_from": "the Materials Project"}, {"formula": "MnPO4", "space_group": "P2_1/c", "share_of_atoms": 0.333, "formation_energy_eV_per_atom": -2.34, "structure_is_by_analogy": true}, {"formula": "O2", "share_of_atoms": 0.056}], "energy_above_that_mixture_meV_per_atom": 14}, "structure": {"cell": {"a": 8.031, "b": 8.12, "c": 8.59, "alpha": 62.08, "beta": 62.26, "gamma": 60.29}, "sites": [["Li", "2i", 0.2396, 0.4344, 0.1237], ["Mn", "2i", 0.1411, 0.6462, 0.574], ["Mn", "2i", 0.3501, 0.8541, 0.9467], ["P", "2i", 0.037, 0.2486, 0.7489], ["P", "2i", 0.2517, 0.0291, 0.2491], ["P", "2i", 0.4681, 0.5346, 0.7481], ["O", "2i", 0.0138, 0.2991, 0.5637], ["O", "2i", 0.1061, 0.4001, 0.7386], ["O", "2i", 0.1132, 0.2415, 0.261], ["O", "2i", 0.172, 0.7118, 0.098], ["O", "2i", 0.181, 0.0343, 0.7966], ["O", "2i", 0.1956, 0.8795, 0.4365], ["O", "2i", 0.2124, 0.012, 0.0989], ["O", "2i", 0.2563, 0.6234, 0.7343], ["O", "2i", 0.373, 0.4998, 0.4311], ["O", "2i", 0.4689, 0.0066, 0.2012], ["O", "2i", 0.469, 0.3373, 0.9128], ["O", "2i", 0.5028, 0.6745, 0.7951]], "relaxed_in": "r²SCAN+U (U = 1.7 eV on Mn)", "before_relaxation": {"source": "a calculated one from the Materials Project", "space_group": "P-1", "cell": {"a": 8.184, "b": 8.259, "c": 8.762, "alpha": 62.02, "beta": 62.25, "gamma": 60.31}, "sites": [["Li", "2i", 0.248, 0.4284, 0.1325], ["Mn", "2i", 0.1423, 0.6472, 0.5702], ["Mn", "2i", 0.3491, 0.8541, 0.9483], ["P", "2i", 0.0369, 0.2488, 0.7483], ["P", "2i", 0.2516, 0.0305, 0.2491], ["P", "2i", 0.4666, 0.5342, 0.7492], ["O", "2i", 0.0167, 0.2957, 0.5645], ["O", "2i", 0.1065, 0.3995, 0.7354], ["O", "2i", 0.1132, 0.2407, 0.2621], ["O", "2i", 0.1703, 0.7102, 0.1017], ["O", "2i", 0.1787, 0.0366, 0.7973], ["O", "2i", 0.1972, 0.8815, 0.435], ["O", "2i", 0.2137, 0.0147, 0.0996], ["O", "2i", 0.2585, 0.6217, 0.7322], ["O", "2i", 0.3738, 0.5001, 0.4271], ["O", "2i", 0.4658, 0.0091, 0.2042], ["O", "2i", 0.4658, 0.34, 0.914], ["O", "2i", 0.4994, 0.6749, 0.7945]]}}, "notes_on_the_results": {"notes": ["Through its 5 O, Li shares edges with 2 Mn and 1 P, and corners with 1 Mn and 3 P. Through its 6 O, Mn1 shares an edge with 1 Li, and corners with 6 P. Through its 6 O, Mn2 shares an edge with 1 Li, and corners with 1 Li and 6 P. Through its 4 O, P1 shares an edge with 1 Li, and corners with 4 Mn. Through its 4 O, P2 shares corners with 1 Li and 4 Mn. Through its 4 O, P3 shares corners with 2 Li and 4 Mn.", "Another structure of this formula, one from the Materials Project in space group R-3c, lies 3 meV per atom below the crystal, which counts as a tie, and has nearly the same volume.", "Occupations of the d shells' natural orbitals, out of 1 for each spin, with U = 1.7 eV on Mn: Mn1, majority 0.99 × 3, 0.44 × 2 and minority 0.30 × 2, 0.14 × 2, 0.13; Mn2, majority 0.99 × 3, 0.47, 0.46 and minority 0.30 × 2, 0.13, 0.12, 0.11.", "The band gap is indirect, from a point near k = (0.24, −0.15, 0.1) to Γ. The least direct gap lies at a point near k = (0.26, −0.03, 0.24). Here k is in the reciprocal axes of the conventional cell."]}, "run_times": {"relaxation_and_ground_state": ["The learned potential PET-OMat, first guess at the structure, which DFT may not use (36 atoms): 13 s on 4 vCPUs (AMD EPYC).", "r²SCAN+U single point, 42 runs: from 10 s (36 atoms, 3×3×3 k-mesh, light settings) to 2.0 min (36 atoms, 120 k-points, spin-polarised) on 16 vCPUs, summing to 16 min.", "r²SCAN+U relaxation (36 atoms, 3×3×3 k-mesh, spin-polarised, 6 steps): 17 s on 16 vCPUs (AMD EPYC).", "r²SCAN+U single point with band energies, 3 runs (36 atoms, 120 k-points, spin-polarised): from 93 s (bands at 66 k-points) to 2.8 min (bands at 30 k-points) on 16 vCPUs, summing to 7.0 min.", "Together these used 6.3 vCPU-hours."]}}